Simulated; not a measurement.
{"step": "Ir(acac)(CO)* → Ir(CO)* + acac*", "abbreviations": {"acac": "acetylacetonate, C5H7O2"}, "face": "IrSi(011)", "about": "Part of a network of reactions for the thermal atomic layer deposition of IrSi on itself. The slab was cut from the crystal at rev-vdW-DF2's lattice (a = 5.556, b = 3.295, c = 6.265 Å), and is 7.4 Å thick, with its lowest 50% of atoms held and Si outermost. In rev-vdW-DF2 it had the lowest surface energy, by only 1 to 3%, of 38 endings of 9 low-index faces that aren't polar, each in its smallest cell, at chemical potentials midway between those of the film's equilibria with its two neighbouring solids. In rev-vdW-DF2's tests of this slab with Cl, CO and an adatom, a finer k-mesh than the energies' moved an energy of adsorption by up to 0.03 eV (1.6%), and more held layers by 0.07 eV (4.1%), where the percentages are of those energies' mean size.", "method": "Plane-wave PAW DFT in our DFT code. rev-vdW-DF2 made the structures and vibrations, from starts that learned potentials proposed, and r²SCAN+rVV10, optB88-vdW and RPBE are single points on those structures. optB88-vdW is close kin to rev-vdW-DF2, so their agreement shows little, and RPBE has no dispersion, so it binds large fragments too weakly. A star marks what is adsorbed. Each fragment is alone in its cell on a clean face, where a film that grows is crowded and rough. Energies are electronic, with no zero-point energy unless they say so. The slab is Ir48Si48, with its lowest 48 atoms held, in a cell of 1.57 nm² by 25 Å, with a dipole correction. Its k-mesh is 2×2 shifted for structures and 2×2 shifted for energies, which are extrapolated from a Gaussian smearing of 0.2 eV. Each energy had a search for lower electronic states. rev-vdW-DF2's also tested for a magnet, and the other methods have spin only where it found one. Wavenumbers are with the slab held still, so by the reduced mass the stretch of a bond to one of its atoms is too low, by up to about half where that atom is much the lighter. Reactants and products are each at their lowest found, and apart, from runs that aren't among those timed here. Atoms count as bonded within 1.22 times the sum of their covalent radii plus 0.1 Å, and hollows of different stacking aren't told apart.", "search": "The learned potential PET-MAD began 32 scans, and refined the lowest, which it also tried at 24 other places. Another learned potential climbed from 32 copies of the lowest tops. A second search began from a low pose of Ir(acac)(CO)* that DFT had relaxed. DFT tried 4 of the lowest paths, and a lower one may exist. Moves between sites and conformers are taken to be faster than the step. One calculator jumped between all these structures, which is the likely cause of any warning on its trajectory's energy.", "known_errors": ["Against 15 barriers of small molecules on Ru, Rh, Ir and NiAl, derived from measurements (three are those of functionals that match molecular beams, one of them RPBE), the mean absolute error was 0.41 eV (46% of the mean size) in rev-vdW-DF2, 0.50 (55%) in r²SCAN+rVV10, 0.35 (39%) in optB88-vdW and 0.16 (18%) in RPBE. On average rev-vdW-DF2 put the 7 from the gas 0.56 eV (77%) too low, the 5 splittings on the surface 0.29 eV (31%) too low and the 3 recombinations 0.28 eV (22%) too high. In rev-vdW-DF2, 29 differences between them of over 0.2 eV (0.87 on average) were 58% off, and 86% had the right sign. So rev-vdW-DF2 missed our pass mark (0.2 eV and 25%, with differences under 50% off and 85% right in sign). RPBE met it. Trends between faces are barely tested. No measured case had a halogen, a precursor or a large ligand, or was on Mo or a silicide.", "In all 26 whole reactions that were checked against tabulated enthalpies (of metal halides, carbonyls and RuO₄), all four methods put the way from the gaseous precursor to the film too far uphill, by a mean 1.6 to 1.9 eV a molecule (47% to 57% of the mean size). Their spread doesn't show this error, and how it's shared among the steps is unknown.", "A random 162 steps were searched again on PET-MAD alone, about three times as hard and from another seed. In rev-vdW-DF2 its top was over 0.1 eV lower (about 14% of a typical barrier) in 24, and that much higher in 11. Only 10 of the lower ones were converged saddles that lead to the products, and those were at most 0.5 eV lower.", "As a test of the program alone, VASP made r²SCAN+rVV10 single points on the same structures for 1099 steps of smaller fragments without spin. Its barriers differed from our DFT code's by a mean 0.004 eV (0.6% of their mean size), and by at most 0.03."], "outcome": "The top is a saddle that was converged on DFT's forces, with a negative curvature along its mode. DFT relaxations from its two sides gave the structures before and after it. Those could stop at 0.05 eV/Å, so either may be a shelf and no true minimum. It's the highest point of a path of several stages, not all of which DFT followed.", "top_above_the_reactants_eV": {"rev-vdW-DF2": 0.36, "r²SCAN+rVV10": 0.5, "optB88-vdW": 0.19, "RPBE": 0.0, "range": "0.50 eV, 190% of their mean size (0.31 eV without RPBE)"}, "reaction_energy_eV": {"rev-vdW-DF2": 0.18, "r²SCAN+rVV10": 0.29, "optB88-vdW": 0.17, "RPBE": 0.18, "range": "0.12 eV, 59% of their mean size (0.12 eV without RPBE)", "signs": "agree"}, "rates": {"about": "By transition-state theory, at kT/h over the highest in free energy of the top and the two sides, with no tunnelling, diffusion or count of equivalent paths. Where two fragments meet, a constant is per site, and is to be multiplied by both coverages. The adsorbate's atoms vibrate harmonically on a rigid slab, with imaginary modes and those under 50 cm⁻¹ raised to that, which understates the entropy of what is loosely bound.", "°C": [200, 300, 400], "forward": {"rev-vdW-DF2_zero_point_change_to_the_top_eV": -0.04, "rev-vdW-DF2_prefactor_over_the_top_at_300_°C_per_s": "6.8e+13", "log10_rate_constant_per_s": {"rev-vdW-DF2": [10.2, 10.9, 11.4], "r²SCAN+rVV10": [8.8, 9.7, 10.4], "optB88-vdW": [11.1, 11.4, 11.7], "RPBE": [11.0, 11.4, 11.7], "range": [2.3, 1.7, 1.3], "range_without_RPBE": [2.3, 1.7, 1.3]}}, "backward": {"rev-vdW-DF2_zero_point_change_to_the_top_eV": -0.02, "rev-vdW-DF2_prefactor_over_the_top_at_300_°C_per_s": "1.3e+14", "log10_rate_constant_per_s": {"rev-vdW-DF2": [12.3, 12.7, 12.9], "r²SCAN+rVV10": [12.0, 12.4, 12.7], "optB88-vdW": [13.0, 13.1, 13.1], "RPBE": [13.0, 13.1, 13.1], "range": [1.0, 0.7, 0.4], "range_without_RPBE": [1.0, 0.7, 0.4]}}}, "in_rev-vdW-DF2": {"apart": {"Ir(acac)(CO)*": "Ir to 3 Ir and 2 Si; C to 1 Ir and 1 Si; O to 1 Si (×2)", "Ir(CO)*": "Ir to 4 Ir and 2 Si", "acac*": "C to 1 Ir (×3); O to 1 Si (×2)"}, "along_the_path": {"before": {"eV_against_the_top_on_the_structures_mesh": -0.16, "parting_Ir1–C8_Å": 2.34, "bonded": "Ir to 3 Ir and 2 Si; O to 1 Si (×2)"}, "top": {"eV_against_the_top_on_the_structures_mesh": 0.0, "parting_Ir1–C8_Å": 3.04, "bonded": "Ir to 4 Ir and 2 Si; O to 1 Si (×2)"}, "after": {"eV_against_the_top_on_the_structures_mesh": -0.01, "parting_Ir1–C8_Å": 3.52, "bonded": "Ir to 4 Ir and 2 Si; O to 1 Si (×2)"}}, "at_the_top": {"bonds_to_the_slab_Å": {"Ir1–Si(s)": [2.31, 2.58], "Ir1–Ir(s)": [2.72, 2.79, 2.87, 2.92], "O7–Si(s)": [1.75], "O15–Si(s)": [1.75]}, "own_bonds_Å": {"C2–C6": 1.49, "C6–O7": 1.32, "C6–C8": 1.4, "C8–C10": 1.42, "C10–C11": 1.49, "C10–O15": 1.3, "Ir1–C16": 1.84, "C16–O17": 1.17}, "bader_charge_e": -1.54, "bader_charges_e": {"Ir1": -0.35, "C2": 0.01, "C6": 0.69, "O7": -1.34, "C8": -0.04, "C10": 0.72, "C11": 0.02, "O15": -1.33, "C16": 0.89, "O17": -1.12}, "work_function_eV": {"clean": 4.95, "with_it": 4.25}, "d_band_centre_of_the_bonded_atoms_when_clean_eV": -2.11, "largest_move_of_a_slab_atom_Å": 0.29, "wavenumbers_cm-1": "25i 49 68 75 88 93 109 112 122 134 142 148 181 182 294 332 385 417 440 463 494 522 525 590 623 814 890 932 982 997 1007 1014 1172 1237 1318 1337 1344 1373 1395 1407 1419 1442 1507 1943 2872 2936 2965 2988 3049 3062 3090", "structure_Å": "Ir1 0.00 0.00 0.91; C2 2.39 2.72 2.77; H3 3.15 3.27 3.35; H4 1.43 2.72 3.29; H5 2.28 3.26 1.81; C6 2.88 1.35 2.48; O7 4.03 1.26 1.84; C8 2.21 0.22 2.98; H9 1.46 0.44 3.73; C10 2.55 -1.16 2.88; C11 2.07 -2.13 3.90; H12 1.43 -2.89 3.41; H13 2.93 -2.67 4.31; H14 1.51 -1.65 4.71; O15 3.26 -1.70 1.93; C16 -0.76 -0.86 2.36; O17 -1.24 -1.41 3.27; Si(s) 0.04 -0.02 -1.66; Ir(s) 0.77 -2.21 -0.74; Ir(s) 0.23 2.32 -0.85; Ir(s) 2.26 0.35 -0.69; Ir(s) -1.84 -1.23 -0.67; Si(s) -1.77 1.30 0.23; Si(s) 4.30 1.47 0.13; Si(s) 3.09 -1.75 0.18"}}, "notes": ["In RPBE the top lies below the reactants or the products, so the barrier is only the rise to the higher of those."], "run_times": ["a search for a fragment's poses with the learned potential PET-MAD (113 atoms): 1,026 s on 16 vCPUs (AMD EPYC).", "a search for a step's saddles with the learned potential PET-MAD, 2 runs (113 atoms): 1,507 to 1,559 s each on 16 vCPUs (AMD EPYC).", "rev-vdW-DF2 search for a saddle and its ends in our DFT code, with the learned potential PET-MAD choosing the steps, 3 runs (113 atoms): 1,055 to 2,247 s each on 16 vCPUs (Intel Xeon).", "rev-vdW-DF2 relaxation of a slab in our DFT code (96 atoms): 55 s on 16 vCPUs (AMD EPYC).", "rev-vdW-DF2 single point on a slab in our DFT code, with a search for lower electronic states, 3 runs (96 to 113 atoms): 29 to 996 s each on 16 vCPUs (AMD EPYC, Intel Xeon).", "r²SCAN+rVV10 single point on a slab in our DFT code, with a search for lower electronic states, 2 runs (96 to 113 atoms): 116 to 212 s each on 16 vCPUs (AMD EPYC).", "optB88-vdW single point on a slab in our DFT code, with a search for lower electronic states, 2 runs (96 to 113 atoms): 31 to 65 s each on 16 vCPUs (AMD EPYC).", "RPBE single point on a slab in our DFT code, with a search for lower electronic states, 2 runs (96 to 113 atoms): 21 to 32 s each on 16 vCPUs (AMD EPYC).", "searches for saddles and their ends with a learned potential, and not DFT (113 atoms): 11 s on one shared H100.", "rev-vdW-DF2 force constants of an adsorbate by finite differences in our DFT code, 3 runs (113 atoms): 748 to 6,491 s each on 16 vCPUs (AMD EPYC, Intel Xeon)."]}